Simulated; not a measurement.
{"formula": "Sr2LaCu3O6", "space_group": "P4/mmm", "property": "relaxed structure and formation energy", "method": {"name": "r²SCAN+U (U = 3 eV on Cu)", "program": "dft", "known_error": "On oxides, oxysalts and halides of mono- and divalent Cu in our tests, each left out of the fit of its elements' energies, it missed measured formation enthalpies by 0.02 eV per atom on average. Its competing phases and elements may have used any of our builds. Put on one zero, their energies agreed within 0.13 meV per atom in nine of ten, but about one magnetic run in fifty ended in another state."}, "notes": ["A learned potential took the relaxation's first steps, and DFT finished it. No distortion of lower symmetry was looked for, except any that an order of spins or orbitals brings, so the crystal may be unstable against one.", "The hull is built from a list of measured and predicted phases of these elements, in the same method. Most of those were relaxed by a learned potential and then loosely by DFT, which in a few left the potential's cell as it was.", "The energies of the metals with a U, and of O₂, F₂ and Cl₂, each have a shift that is fitted to measured formation enthalpies.", "A label such as Cu1 counts that element's sites, in the structure's order.", "The formation energy is relative to fcc Sr (ferromagnetic in r²SCAN, unlike the real metal; the moments lower that metal by about 8 meV per Sr atom), double hcp La, Cu's fitted energy and O₂'s fitted energy.", "Our list of phases has no other structure of this formula, so none was compared.", "Its gap is called direct or indirect in the zone of the magnetic cell, which is twice as large as the crystal's primitive cell and folds its bands.", "In our tests on ten oxides and oxychlorides of divalent Cu, the gap in r²SCAN with a U missed measured ones by 0.4 eV on average, and was from 1.0 too narrow to 0.4 too wide.", "r²SCAN+U can choose the wrong magnetic order, or give one to a crystal that really has none."], "caution": "Some of these results are doubtful; see the notes after them.", "structure": {"cell": {"a": 3.847, "c": 11.712}, "sites": [["Sr", "2g", 0, 0, 0.3044], ["La", "1a", 0, 0, 0], ["Cu", "1d", 0.5, 0.5, 0.5], ["Cu", "2h", 0.5, 0.5, 0.1567], ["O", "2h", 0.5, 0.5, 0.3458], ["O", "4i", 0, 0.5, 0.1377]], "relaxed_in": "r²SCAN+U (U = 3 eV on Cu)", "before_relaxation": {"source": "a calculated one from the Alexandria database", "space_group": "P4/mmm", "cell": {"a": 3.867, "c": 11.819}, "sites": [["Sr", "2g", 0, 0, 0.3052], ["La", "1a", 0, 0, 0], ["Cu", "1d", 0.5, 0.5, 0.5], ["Cu", "2h", 0.5, 0.5, 0.1547], ["O", "2h", 0.5, 0.5, 0.3464], ["O", "4i", 0, 0.5, 0.1368]]}}, "values": {"formation_energy_eV_per_atom": -2.155, "energy_above_hull_meV_per_atom": 36, "band_gap_eV": 1.06, "gap_is_direct": false, "least_direct_gap_eV": 1.35, "density_g_per_cm3": 5.75, "volume_Å3_per_atom": 14.45, "magnetic_order": "antiferromagnetic", "kind_of_order_is_decided_in_this_method": true, "net_moment_μB_per_formula_unit": 0.0, "dimensions_of_bonding": 3, "is_polar": false, "nearest_neighbours_Å": {"Cu–O": 1.81, "La–O": 2.51, "Sr–O": 2.74}, "neighbours": {"Sr": "8 O (4 at 2.74 and 4 at 2.76 Å)", "La": "8 O at 2.51 Å [LaO₈ cube]", "Cu1": "2 O at 1.81 Å (180° apart)", "Cu2": "5 O (4 at 1.94 and 1 at 2.21 Å) [CuO₅ square pyramid]", "O1": "2 Cu at 1.81 and 2.21 Å (180° apart) and 4 Sr at 2.76 Å", "O2": "2 Cu at 1.94 Å (167° apart), 2 La at 2.51 Å and 2 Sr at 2.74 Å"}, "shortest_distances_of_other_pairs_Å": {"Sr–Cu": 3.22, "La–Cu": 3.28, "Sr–La": 3.57, "Cu–Cu": 3.67, "Sr–Sr": 3.85, "La–La": 3.85}, "lowest_mixture_of_other_formulas": [{"formula": "SrCuO2", "space_group": "Cmcm", "share_of_atoms": 0.5, "formation_energy_eV_per_atom": -1.993, "structure_is_from": "the Materials Project"}, {"formula": "La2CuO4", "space_group": "I4/mmm", "share_of_atoms": 0.292, "formation_energy_eV_per_atom": -2.946, "structure_is_from": "the Materials Project"}, {"formula": "SrCu2O2", "space_group": "I4_1/amd", "share_of_atoms": 0.208, "formation_energy_eV_per_atom": -1.608, "structure_is_from": "the Materials Project"}], "energy_above_that_mixture_meV_per_atom": 36}, "notes_on_the_results": {"notes": ["Through its 8 O, Sr shares faces with 4 Sr, 1 La and 4 Cu, and corners with 4 Sr, 4 La and 4 Cu. Through its 8 O, La shares faces with 2 Sr, edges with 4 La and 8 Cu, and corners with 8 Sr. Through its 2 O, Cu1 shares corners with 8 Sr and 2 Cu (Cu–O–Cu 180°). Through its 5 O, Cu2 shares faces with 4 Sr, edges with 4 La, and corners with 5 Cu (Cu–O–Cu 167 to 180°).", "Occupations of the d shells' natural orbitals, out of 1 for each spin, with U = 3 eV on Cu: Cu1, 1.00 × 4, 0.84 in both spins; Cu2, majority 1.00 × 3, 0.98, 0.97 and minority 1.00 × 3, 0.97, 0.43.", "The electrons with a U may settle in several states, and this is the lowest that a search found in this cell."]}, "run_times": {"relaxation_and_ground_state": ["The learned potential PET-MAD, first guess at the structure, which DFT may not use (12 atoms): 14 s on 4 vCPUs (AMD EPYC).", "r²SCAN+U single point, 15 runs: from 6 s (12 atoms, 50 k-points, spin-polarised) to 27 s (24 atoms, 72 k-points, spin-polarised, light settings) on 4 vCPUs (AMD EPYC), summing to 4.5 min.", "r²SCAN+U single point, 4 runs (spin-polarised): from 15 s (24 atoms, 72 k-points, light settings) to 46 s (12 atoms, 486 k-points) on 16 vCPUs, summing to 2.1 min.", "r²SCAN+U search for the lowest filling of the orbitals, 2 runs (spin-polarised, light settings): 21 s (24 atoms, 8 k-points) and 24 s (12 atoms, 16 k-points) on 4 vCPUs (AMD EPYC).", "r²SCAN+U relaxation, 2 runs (spin-polarised, 6 steps): 20 s (12 atoms, 256 k-points) and 21 s (24 atoms, 32 k-points) on 16 vCPUs.", "r²SCAN+U single point with band energies, 2 runs (24 atoms, 128 k-points, spin-polarised): 26 s (bands at 6 k-points) and 30 s (bands at 26 k-points) on 16 vCPUs.", "Together these used 81 vCPU-minutes."]}}